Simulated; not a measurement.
{"formula": "RbAg2ReBr8", "space_group": "P-1", "property": "electric field gradients and quadrupole couplings", "method": {"name": "r²SCAN+rVV10", "program": "dft", "known_error": "In our tests on 74 crystals, none a known magnet or with a U, 83 quadrupole couplings lay typically 10% from the measured ones, but small ones can be far off, and in four salts with nearly degenerate d orbitals Fe's Mössbauer splittings were mostly 1.6 to 3 times too large."}, "notes": ["The gradients are for atoms at rest. Vzz is the tensor's principal value of largest size. A coupling is the size of eQVzz/h, for the isotope's tabulated quadrupole moment Q (Stone, IAEA, INDC(NDS)-0833, 2021). A site's number counts its element's sites in the structure's order. The gradients are calculated with harder PAW data than usual, which can change the gradients at elements other than Re by about a tenth.", "Spin–orbit coupling is left out, which can move the gradients at and beside Re. In our tests it moved some heavy elements' by next to nothing, and Bi's in Bi₂Se₃ by over half.", "The gradients are those of the magnetic state, whose order, uneven filling of the orbitals or slight distortion can give a site a gradient or an asymmetry that the structure's symmetry forbids. Where it makes a site's atoms differ, the largest is given. An NQR line leaves out the hyperfine field of that order, which would split it.", "The remaining notes are on the crystal's structure and ground state.", "Without a U, r²SCAN+rVV10 can turn an insulating oxide or halide with moments into a metal.", "The magnetic orders were compared without spin–orbit coupling, which is strong on Re, and can change which is lowest.", "r²SCAN+rVV10 can give a metal moments that are too large, or that the real one lacks, and can choose the wrong order."], "caution": "Some of these results are doubtful; see the notes after them.", "structure": {"cell": {"a": 6.733, "b": 6.541, "c": 8.204, "alpha": 76.22, "beta": 85.75, "gamma": 85.95}, "sites": [["Rb", "1a", 0, 0, 0], ["Ag", "2i", 0.4792, 0.4955, 0.7652], ["Re", "1g", 0, 0.5, 0.5], ["Br", "2i", 0.0263, 0.5529, 0.7898], ["Br", "2i", 0.1767, 0.83, 0.3842], ["Br", "2i", 0.3283, 0.2867, 0.529], ["Br", "2i", 0.4915, 0.215, 0.0589]], "relaxed_in": "r²SCAN+rVV10", "starting_structure": "a calculated one from the Alexandria database"}, "values": {"sites": {"Rb": {"Vzz_1e21_V_per_m2": -3.32, "asymmetry": 0.36, "isotope": "87Rb", "quadrupole_coupling_size_MHz": 10.7, "highest_NQR_line_MHz": 5.48}, "Ag": {"Vzz_1e21_V_per_m2": -3.64, "asymmetry": 0.06}, "Re": {"Vzz_1e21_V_per_m2": 9.53, "asymmetry": 0.81, "Vzz_axis": "towards a neighbouring Br", "isotope": "187Re", "quadrupole_coupling_size_MHz": 447, "highest_NQR_line_MHz": 122}, "Br1": {"Vzz_1e21_V_per_m2": 29.7, "asymmetry": 0.31, "isotope": "79Br", "quadrupole_coupling_size_MHz": 221, "highest_NQR_line_MHz": 112}, "Br2": {"Vzz_1e21_V_per_m2": 31.0, "asymmetry": 0.09, "isotope": "79Br", "quadrupole_coupling_size_MHz": 232, "highest_NQR_line_MHz": 116}, "Br3": {"Vzz_1e21_V_per_m2": 22.7, "asymmetry": 0.6, "isotope": "79Br", "quadrupole_coupling_size_MHz": 169, "highest_NQR_line_MHz": 89.6}, "Br4": {"Vzz_1e21_V_per_m2": -26.8, "asymmetry": 0.94, "isotope": "79Br", "quadrupole_coupling_size_MHz": 200, "highest_NQR_line_MHz": 114}}}, "ground_state": {"method": "r²SCAN+rVV10", "program": "dft", "energy_above_hull_meV_per_atom": 49, "magnetic_order": "antiferromagnetic"}, "notes_on_the_results": {"notes": ["By Löwdin's projections, Re's d orbitals hold 5.44 electrons, and dxy + dx²−y² − (dxz + dyz)/2 − dz² is +0.05, with z along the axis of Vzz. These counts move charge from anions to cations, so they compare only between sites with like neighbours, and to about 0.03 electron. A positive imbalance makes Vzz more positive, but uneven p orbitals, which aren't counted, often outweigh it.", "At Rb, Ag, Br1, Br2, Br3 and Br4, a coarser mesh of k-points may change the gradient by up to a quarter, or by 0.04 × 10²¹ V/m² where it is small.", "Where the asymmetry is near 1, Vzz's sign and axis say little.", "The remaining notes are on the crystal's structure and ground state.", "The crystal's relaxation moved far from the starting structure.", "The ground state's Fermi level lies about 0.3 eV below a gap of about 1.1 eV, with 2 holes between them for every 24 atoms."]}, "run_times": {"this_property": ["r²SCAN+rVV10 single point with electric field gradients, 2 runs (24 atoms, spin-polarised, 800 eV cutoff): 12 min (144 k-points) and 17 min (300 k-points) on 32 vCPUs (Intel Xeon).", "r²SCAN+rVV10 single point (24 atoms, 140 k-points, spin-polarised): 5.2 min on 16 vCPUs (Intel Xeon).", "Together these used 17 vCPU-hours."]}}